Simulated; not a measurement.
{"formula": "SnTe", "space_group": "Fm-3m", "property": "the optical frequencies, with the atoms that move in each", "method": {"name": "lattice dynamics at Γ, starting from the crystal as relaxed in r²SCAN+D4", "program": "our DFT code", "run_in": "r²SCAN+D4", "as_run": ["Our DFT code calculated the vibrations at Γ from displacements in r²SCAN+D4, for the relaxed crystal."], "by_quantity": ["highest phonon at Γ without LO–TO splitting: r²SCAN+D4; negative for an imaginary frequency, so the structure is unstable in this method"], "in_general": "The harmonic frequencies at the zone centre of the primitive cell are calculated in the ground state's own method and magnetic order, for a metal or an insulator. They leave out the longitudinal shift, anharmonicity and the rest of the zone, so they can't show that a crystal is stable. Against 15 or more crystals' measurements, r²SCAN's and HSE06's highest frequency was typically 2 or 3% off, more if soft. Our DFT code gives the force constants, or VASP the forces on displaced atoms, from which our own scripts take them. The scripts impose the crystal's symmetry and the acoustic sum rule, and find the modes.", "caveats": ["An imaginary frequency means that in r²SCAN+D4 the crystal would distort along that vibration."]}, "notes": ["Our DFT code calculated the vibrations at Γ from displacements in r²SCAN+D4, for the relaxed crystal."], "caution": "Some of these results are doubtful; see the notes after them.", "structure": {"cell": {"a": 6.339}, "sites": [["Sn", "4a", 0, 0, 0], ["Te", "4b", 0.5, 0.5, 0.5]], "relaxed_in": "r²SCAN+D4", "starting_structure": "a measured one from the Crystallography Open Database"}, "values": {"lowest_optical_vibration_at_Γ_in_cm⁻¹": -38, "highest_vibration_at_Γ_without_the_longitudinal_shift_in_cm⁻¹": -38}, "notes_on_the_results": {"notes": ["Optical vibrations at Γ in cm⁻¹: 38i (×3). Its kinetic energy is 52% Sn and 48% Te. In a polar crystal these are the transverse frequencies.", "An imaginary frequency means that in r²SCAN+D4 the crystal would distort along that vibration. Moving the atoms along the vibration at 38i cm⁻¹ would lower the space group to I4mm, R3m or Imm2, or further, depending on how its components are combined.", "With an imaginary vibration, no element's frequency in step with its copies is given, nor the root mean square of all."]}, "run_times": {"this_calculation": ["Our DFT code, r²SCAN+D4 finite-difference Γ-point phonons with their ground state (2 atoms, 15×15×15 k-mesh): 8 s on 16 vCPUs (Intel Xeon)."]}}